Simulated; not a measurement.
{"material": "amorphous SiO₂/largely crystalline HfO₂ with an oxide layer of 50% Ga and 50% Sr", "family": "dipole layers between amorphous silica and largely crystalline hafnia", "design": {"dopant": "Sr", "codopant": "Ga", "share": 50}, "added_cations_1e14_per_cm2": {"Ga": 3.63, "Sr": 3.63}, "method": "Learned potentials made this structure. NEP89 quenched the two films, and PET-MAD relaxed them, and then, with every mass set to 25 u, melted the middle of the stack at 5000 K, held it at 3200 K for 4.5 ps, cooled it to 1400 K in 9 ps and then to 100 K, and relaxed it. r²SCAN at 500 eV (PAW, Γ point, dipole correction) then relaxed it for up to 12 steps, towards 0.12 eV/Å. Atoms tagged 0 stayed where the potentials put them, and those tagged 2 moved as one body. The undoped stacks' and crystalline oxides' values were calculated beforehand in the DFT code, with the same PAW files. A threshold shift is the vacuum step of a blank, which is the same stack with a layer of HfO₂, less this stack's.", "check_against_measurements": "This method missed its check: for six elements, differences between mean shifts were 0.32 V off, where 0.25 was allowed and predicting no change gives 0.44. That supports a large change's direction, and not its size. The other quantities are unchecked. No measured shift was compared for Ga. Measured with Sr alone, in other stacks: the most negative of five caps of unknown dose (Kirsch et al., Applied Physics Letters, 2008), whose shifts were 0.25 to 0.6 V in size (Sivasubramani et al., VLSI Symposium 2007).", "limits": "There is no silicon channel, gate metal or fixed charge, and the layer was put at the interface by hand. The potentials have no explicit long-range electrostatics. PET-MAD's energies favour large dipoles more than r²SCAN's do, so it probably exaggerates differences between layers. The slab's free faces can set its gap. The melt's height is fixed by an assumed volume for each oxide, which the added thickness mostly repeats.", "note": "This is one small glass. Its step scatters from glass to glass by 0.6 to 1.2 V, depending on the layer, so only the mean of many is a prediction. A state's shares are as the DFT code divides it among the atoms, and another division would give other shares.", "zero_of_the_shifts": "The blank only adds HfO₂ to HfO₂, which should shift nothing, yet its vacuum step lies 0.26 ± 0.05 V from that of the stack with no layer, for an unknown cause. So the zero of these shifts is unsure by about that much, and those from the blank were mostly more negative than the measured ones.", "threshold_shift_of_all_cells_V": {"mean": -0.615, "standard_error": 0.08, "cells": 128, "mean_from_the_stack_with_no_layer": -0.35}, "r2SCAN": {"vacuum_step_hafnia_less_silica_eV": -1.781, "slab_gap_eV": 3.204, "highest_filled_state_shares": {"O": 0.93, "Si": 0.05, "Hf": 0.0, "Sr": 0.01, "Ga": 0.0}, "lowest_empty_state_shares": {"O": 0.41, "Si": 0.0, "Hf": 0.52, "Sr": 0.05, "Ga": 0.01}, "threshold_shift_V": 1.234, "largest_force_left_eV_per_angstrom": 0.065, "dopants": {"Ga": {"effective_coordination_number": 3.95, "oxygen_bond_angstrom": 1.871, "share_of_its_oxygens_on_Si": 0.64, "share_of_its_oxygens_on_Hf": 0.43}, "Sr": {"effective_coordination_number": 5.33, "oxygen_bond_angstrom": 2.571, "share_of_its_oxygens_on_Si": 0.65, "share_of_its_oxygens_on_Hf": 0.43}}, "Si_O_Si_bridges": 40, "oxygens_on_one_Si": 16, "O_O_bonds": 0}, "structure_from_the_learned_potentials": {"cell_angstrom": [10.5, 10.5, 29.0], "elements": "O O Si Si O O O O O Si O O O Si Si Si O O Si O Si O O Si O Si O Si O O O O O O O Si Si O Si O Si Si Si O O O Si Si O Si O O O O Si O O Si O O O O O O Si O O O O O Si O Hf O O O O Hf Hf Hf O O O O O Hf O Hf O Hf O O O O Hf Hf O O Hf O O O Hf Hf Hf O O O O Hf O O Hf O O Hf Hf O O O O O O O O Hf O Hf O O O O Hf O O O Hf Hf O Hf O O Hf O O Sr O Sr Ga Ga Sr Sr O O O O O O O Ga O Ga", "tags": "010111000101001111101011001110110110000000100001010000011011101101010011221212221111212121112222121211121222112221121122122111121112122122211212111111111111111111", "positions_angstrom": [[4.548, 9.423, 6.354], [9.832, 3.517, 9.411], [1.286, 8.733, 8.963], [0.669, 2.619, 9.83], [3.051, 8.993, 15.242], [3.321, 0.689, 10.496], [8.358, 1.677, 8.524], [8.595, 7.397, 7.817], [8.01, 4.345, 7.629], [5.036, 5.723, 10.122], [7.079, 8.586, 5.864], [0.412, 2.133, 11.343], [4.397, 6.359, 8.741], [4.321, 5.8, 7.244], [5.204, 8.345, 11.588], [3.183, 8.552, 13.708], [8.762, 8.651, 10.233], [4.533, 2.081, 14.118], [9.93, 5.725, 11.728], [0.946, 1.65, 8.506], [9.33, 7.395, 9.338], [2.76, 8.645, 8.275], [5.941, 1.308, 9.756], [9.838, 7.436, 14.404], [8.089, 6.135, 5.638], [7.242, 4.876, 6.285], [6.356, 9.383, 11.17], [4.333, 1.759, 9.852], [4.792, 8.349, 13.207], [6.336, 0.711, 5.382], [3.832, 8.684, 10.82], [3.658, 5.356, 10.952], [6.229, 2.314, 7.421], [0.657, 6.833, 15.338], [2.41, 3.85, 12.597], [0.662, 1.818, 6.895], [0.393, 9.435, 6.288], [3.767, 2.085, 8.356], [6.037, 2.273, 5.824], [2.039, 2.406, 6.319], [8.977, 3.139, 8.093], [6.831, 1.205, 8.422], [2.758, 9.839, 11.149], [0.237, 0.528, 5.989], [6.647, 10.227, 7.801], [4.456, 2.57, 5.683], [3.451, 2.866, 6.938], [7.916, 9.014, 11.639], [1.895, 8.942, 5.846], [2.273, 4.609, 11.095], [9.952, 2.892, 6.81], [6.951, 3.549, 5.312], [3.434, 4.455, 7.221], [9.718, 8.455, 5.695], [8.378, 7.651, 6.23], [6.135, 4.63, 9.927], [1.984, 3.59, 9.876], [3.227, 8.516, 6.701], [8.47, 10.382, 12.323], [9.349, 4.305, 12.32], [2.632, 9.877, 12.789], [3.613, 6.975, 6.374], [0.984, 5.012, 17.666], [5.634, 6.847, 11.172], [6.135, 9.835, 6.304], [9.087, 6.139, 10.387], [0.512, 7.299, 9.139], [7.73, 7.845, 12.711], [0.296, 9.447, 7.901], [5.799, 5.492, 6.678], [6.044, 2.786, 14.39], [1.382, 9.476, 10.39], [1.449, 0.087, 22.158], [5.284, 8.842, 21.679], [9.171, 0.374, 19.222], [0.081, 0.091, 23.631], [6.416, 7.057, 20.08], [9.286, 1.837, 23.258], [1.448, 7.087, 22.157], [9.286, 8.836, 23.261], [3.088, 2.853, 16.448], [9.224, 3.479, 19.29], [4.178, 0.137, 19.075], [8.771, 3.559, 16.394], [5.329, 7.09, 23.637], [8.868, 0.4, 14.219], [8.141, 0.087, 23.687], [2.356, 3.499, 18.207], [2.561, 1.837, 21.874], [10.384, 5.4, 19.491], [5.849, 3.984, 13.202], [3.943, 3.286, 19.473], [0.082, 7.09, 23.632], [8.141, 3.588, 23.685], [4.034, 8.836, 23.262], [6.698, 7.088, 22.163], [1.192, 3.71, 20.028], [0.034, 5.343, 21.674], [5.085, 8.934, 19.574], [7.809, 1.838, 21.875], [10.456, 1.603, 14.093], [7.317, 1.904, 14.005], [7.654, 3.689, 18.035], [1.449, 3.588, 22.158], [7.753, 7.141, 18.55], [8.14, 7.086, 23.688], [5.33, 0.089, 23.636], [7.81, 5.338, 21.874], [8.164, 0.221, 16.102], [5.302, 1.749, 19.578], [7.812, 8.837, 21.875], [5.33, 3.589, 23.637], [4.033, 5.337, 23.263], [4.534, 2.815, 11.025], [4.051, 7.26, 19.198], [4.034, 1.836, 23.264], [7.716, 10.409, 17.929], [0.652, 4.361, 14.457], [0.034, 8.842, 21.675], [5.283, 5.342, 21.68], [0.979, 5.508, 11.304], [0.081, 3.589, 23.63], [2.888, 3.588, 23.685], [1.074, 7.21, 19.657], [6.738, 1.826, 18.082], [0.014, 1.789, 19.555], [5.953, 3.628, 15.808], [6.698, 0.086, 22.164], [6.536, 0.037, 20.076], [9.095, 7.058, 20.044], [9.057, 8.669, 18.04], [2.889, 0.087, 23.686], [5.036, 5.372, 19.438], [0.034, 1.842, 21.672], [2.562, 8.838, 21.871], [1.057, 10.465, 20.061], [9.285, 5.337, 23.26], [6.697, 3.588, 22.163], [5.282, 1.843, 21.679], [9.985, 5.051, 16.091], [6.439, 8.767, 18.032], [2.888, 7.087, 23.684], [10.317, 8.834, 19.646], [2.561, 5.338, 21.873], [2.412, 7.229, 13.212], [7.325, 3.131, 11.248], [3.839, 5.094, 17.751], [2.641, 7.164, 17.095], [1.907, 5.771, 14.179], [4.221, 4.241, 16.107], [2.315, 0.937, 15.173], [6.414, 6.384, 13.882], [3.548, 5.57, 15.052], [6.52, 5.448, 18.039], [1.148, 1.923, 17.983], [10.112, 6.825, 12.909], [6.439, 3.668, 19.972], [9.724, 9.026, 14.514], [8.722, 6.431, 15.143], [4.15, 3.231, 12.709], [9.055, 5.69, 17.904], [0.183, 3.083, 12.999]]}, "structure_after_r2SCAN": {"cell_angstrom": [10.5, 10.5, 29.0], "elements": "O O Si Si O O O O O Si O O O Si Si Si O O Si O Si O O Si O Si O Si O O O O O O O Si Si O Si O Si Si Si O O O Si Si O Si O O O O Si O O Si O O O O O O Si O O O O O Si O Hf O O O O Hf Hf Hf O O O O O Hf O Hf O Hf O O O O Hf Hf O O Hf O O O Hf Hf Hf O O O O Hf O O Hf O O Hf Hf O O O O O O O O Hf O Hf O O O O Hf O O O Hf Hf O Hf O O Hf O O Sr O Sr Ga Ga Sr Sr O O O O O O O Ga O Ga", "tags": "010111000101001111101011001110110110000000100001010000011011101101010011221212221111212121112222121211121222112221121122122111121112122122211212111111111111111111", "positions_angstrom": [[4.548, 9.423, 6.354], [9.84, 3.52, 9.402], [1.286, 8.733, 8.963], [0.704, 2.651, 9.783], [3.076, 8.924, 15.146], [3.323, 0.743, 10.499], [8.358, 1.677, 8.524], [8.595, 7.397, 7.817], [8.01, 4.345, 7.629], [5.089, 5.749, 10.098], [7.079, 8.586, 5.864], [0.507, 2.15, 11.29], [4.397, 6.359, 8.741], [4.321, 5.8, 7.244], [5.243, 8.411, 11.488], [3.229, 8.548, 13.6], [8.801, 8.668, 10.162], [4.637, 2.101, 13.923], [9.956, 5.723, 11.601], [0.946, 1.65, 8.506], [9.338, 7.395, 9.298], [2.76, 8.645, 8.275], [5.944, 1.316, 9.754], [9.856, 7.524, 14.186], [8.089, 6.135, 5.638], [7.242, 4.876, 6.285], [6.394, 9.429, 11.039], [4.347, 1.788, 9.838], [4.84, 8.412, 13.109], [6.336, 0.711, 5.382], [3.866, 8.742, 10.736], [3.709, 5.398, 10.939], [6.229, 2.314, 7.421], [0.653, 6.85, 15.093], [2.434, 3.888, 12.487], [0.662, 1.818, 6.895], [0.393, 9.435, 6.288], [3.767, 2.085, 8.356], [6.037, 2.273, 5.824], [2.039, 2.406, 6.319], [8.977, 3.139, 8.093], [6.831, 1.205, 8.422], [2.778, 9.872, 11.102], [0.237, 0.528, 5.989], [6.647, 10.227, 7.801], [4.456, 2.57, 5.683], [3.451, 2.866, 6.938], [7.956, 9.123, 11.514], [1.895, 8.942, 5.846], [2.317, 4.642, 10.993], [9.952, 2.892, 6.81], [6.951, 3.549, 5.312], [3.434, 4.455, 7.221], [9.718, 8.455, 5.695], [8.378, 7.651, 6.23], [6.201, 4.671, 9.911], [2.001, 3.649, 9.765], [3.227, 8.516, 6.701], [8.533, 10.538, 12.066], [9.391, 4.319, 12.227], [2.67, 9.896, 12.739], [3.613, 6.975, 6.374], [0.857, 4.976, 17.315], [5.692, 6.904, 11.118], [6.135, 9.835, 6.304], [9.065, 6.12, 10.298], [0.512, 7.299, 9.139], [7.792, 8.062, 12.696], [0.296, 9.447, 7.901], [5.799, 5.492, 6.678], [6.124, 2.805, 14.2], [1.392, 9.492, 10.378], [1.288, 0.038, 21.723], [5.123, 8.792, 21.244], [9.036, 0.31, 18.807], [-0.08, 0.042, 23.196], [6.276, 7.016, 19.658], [9.125, 1.788, 22.823], [1.287, 7.038, 21.722], [9.125, 8.787, 22.826], [3.09, 2.799, 16.142], [9.08, 3.397, 18.829], [4.039, 0.094, 18.627], [8.71, 3.556, 15.965], [5.168, 7.041, 23.202], [8.921, 0.439, 13.981], [7.98, 0.038, 23.251], [2.227, 3.454, 17.826], [2.4, 1.788, 21.439], [10.215, 5.327, 19.091], [5.922, 4.069, 13.095], [3.794, 3.219, 19.095], [-0.08, 7.041, 23.196], [7.98, 3.539, 23.25], [3.872, 8.787, 22.827], [6.536, 7.038, 21.728], [1.038, 3.644, 19.615], [-0.128, 5.294, 21.238], [4.941, 8.893, 19.142], [7.648, 1.789, 21.44], [10.514, 1.624, 13.986], [7.412, 1.99, 13.742], [7.489, 3.651, 17.536], [1.287, 3.538, 21.722], [7.612, 7.096, 18.135], [7.979, 7.038, 23.252], [5.168, 0.04, 23.2], [7.649, 5.289, 21.439], [8.013, 0.172, 15.742], [5.156, 1.701, 19.14], [7.65, 8.788, 21.44], [5.168, 3.54, 23.202], [3.872, 5.288, 22.828], [4.535, 2.903, 10.942], [3.901, 7.218, 18.876], [3.873, 1.787, 22.829], [7.553, 10.345, 17.55], [0.694, 4.389, 14.266], [-0.127, 8.793, 21.239], [5.122, 5.293, 21.244], [1.014, 5.531, 11.201], [-0.08, 3.54, 23.194], [2.727, 3.539, 23.25], [0.927, 7.156, 19.231], [6.617, 1.764, 17.684], [-0.137, 1.74, 19.115], [5.986, 3.574, 15.67], [6.537, 0.037, 21.728], [6.386, -0.021, 19.641], [8.948, 7.025, 19.636], [8.898, 8.618, 17.622], [2.728, 0.038, 23.25], [4.916, 5.336, 19.05], [-0.128, 1.793, 21.237], [2.401, 8.789, 21.436], [0.916, 10.408, 19.627], [9.124, 5.288, 22.824], [6.536, 3.539, 21.728], [5.121, 1.794, 21.244], [9.912, 5.072, 15.76], [6.278, 8.696, 17.596], [2.727, 7.038, 23.249], [10.17, 8.786, 19.215], [2.4, 5.289, 21.438], [2.457, 7.261, 13.032], [7.394, 3.114, 11.191], [3.679, 5.073, 17.414], [2.472, 7.157, 16.873], [1.954, 5.766, 13.932], [4.213, 4.195, 15.826], [2.259, 0.848, 15.025], [6.449, 6.465, 13.71], [3.638, 5.485, 14.692], [6.363, 5.437, 17.606], [1.025, 1.874, 17.548], [10.112, 6.887, 12.707], [6.293, 3.638, 19.528], [9.873, 9.121, 14.309], [8.704, 6.552, 14.917], [4.197, 3.357, 12.623], [8.896, 5.622, 17.535], [0.243, 3.1, 12.893]]}, "run_times": ["melt and quench of 2 cells with the learned potential PET-MAD, 64 runs (162 atoms): 2,303 to 5,479 s each on 4 vCPUs (AMD EPYC, Intel Xeon).", "r²SCAN relaxation, 128 runs (162 atoms): 106 to 926 s each on 16 vCPUs (AMD EPYC, Intel Xeon).", "HSE06 single point, 4 runs (162 atoms): 407 to 569 s each on 16 vCPUs (AMD EPYC)."]}